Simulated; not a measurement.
{"material": "amorphous SiO₂/largely crystalline HfO₂ with an oxide layer of Gd, at 3.6×10¹⁴ cations/cm²", "family": "thinner and thicker dipole layers between amorphous silica and largely crystalline hafnia", "design": {"dopant": "Gd", "codopant": null, "share": 50, "cations": 4}, "added_cations_1e14_per_cm2": {"Gd": 3.63}, "method": "Learned potentials made this structure. NEP89 quenched the two films, and PET-MAD relaxed them, and then, with every mass set to 25 u, melted the middle of the stack at 5000 K, held it at 3200 K for 4.5 ps, cooled it to 1400 K in 9 ps and then to 100 K, and relaxed it. r²SCAN in VASP at 420 eV (PAW, Γ point, dipole correction) then relaxed it for up to 12 steps, towards 0.12 eV/Å. Atoms tagged 0 stayed where the potentials put them, and those tagged 2 moved as one body. A threshold shift is the vacuum step of a blank, which is the same stack with a layer of HfO₂, less this stack's. The learned potential is poor for open 4f shells, so it melted Y in place of Gd, and only the DFT relaxation tells the two apart. There Gd is trivalent, with its 4f electrons held in the core, so their levels are left out of the gap. Our DFT code has no PAW file of Eu, Gd or Yb with 4f in the core, so VASP calculated these cells. The undoped ones are our DFT code's. The blank's layer has as many cations as this one. What HSE06 adds to the blank is taken from a blank with eight. No cell was tested for whether bonds still join the silica to the hafnia.", "check_against_measurements": "At this dose the method failed its check. With La, Al and Y, mean shifts from the blank were 0.165 V off, where predicting no shift gives 0.166, though the three came out in the measured order. From the stack with no layer, which wasn't the check's zero, they were 0.05 V off. The measured values were interpolated or scaled from other doses, and the other elements and quantities are unchecked at this one. Measured with Gd alone, in other stacks: about −0.35 V from a cap of unknown dose, though +0.11 V without the gate's silicon overlayer (Caraveo-Frescas et al., Applied Physics Letters, 2012).", "limits": "There is no silicon channel, gate metal or fixed charge, and the layer was put at the interface by hand. The potentials have no explicit long-range electrostatics. PET-MAD's energies favour large dipoles more than r²SCAN's do, so it probably exaggerates differences between layers. The slab's free faces can set its gap. The melt's height is fixed by an assumed volume for each oxide, which the added thickness mostly repeats.", "note": "This is one small glass. Its step scatters from glass to glass by 0.6 to 1.2 V, depending on the layer, so only the mean of many is a prediction. A state's shares are of its weight inside VASP's PAW spheres, and another division would give other shares.", "zero_of_the_shifts": "The blank only adds HfO₂ to HfO₂, which should shift nothing, yet its vacuum step lies 0.21 ± 0.05 V from that of the stack with no layer, for an unknown cause. So the zero of these shifts is unsure by about that much, and those from the blank were mostly more negative than the measured ones.", "threshold_shift_of_all_cells_V": {"mean": -0.266, "standard_error": 0.08, "cells": 127, "mean_from_the_stack_with_no_layer": -0.051}, "r2SCAN": {"vacuum_step_hafnia_less_silica_eV": -1.691, "slab_gap_eV": 4.121, "highest_filled_state_shares": {"O": 0.92, "Si": 0.01, "Hf": 0.0, "Gd": 0.07}, "lowest_empty_state_shares": {"O": 0.15, "Si": 0.0, "Hf": 0.85, "Gd": 0.0}, "threshold_shift_V": 0.317, "largest_force_left_eV_per_angstrom": 0.115, "dopants": {"Gd": {"effective_coordination_number": 4.92, "oxygen_bond_angstrom": 2.281, "share_of_its_oxygens_on_Si": 0.65, "share_of_its_oxygens_on_Hf": 0.53}}, "Si_O_Si_bridges": 43, "oxygens_on_one_Si": 10, "O_O_bonds": 0}, "structure_from_the_learned_potentials": {"cell_angstrom": [10.5, 10.5, 28.0], "elements": "O O O O Si O Si O O O O O Si O O Si Si Si O Si Si O O O Si O Si O O Si O O O Si O O O O O Si Si O O Si O O O O O Si Si O O O O O O Si Si O Si O O O Si Si O O Si O O Si O Hf Hf O O O O O O O O O O O O Hf O O Hf Hf O O O Hf Hf O O Hf O Hf Hf O Hf Hf Hf Hf O O Hf O Hf O O O O O O O O O O Hf O O O O Hf Hf Hf Hf O O O O Hf O Hf O O Hf O O O O O Gd O Gd O Gd O Gd", "tags": "0100111100100001010001101111000100100000111011001000101111110001101011012121122222111221122212221112111211211122221211112111212221121222222121111111111111", "positions_angstrom": [[7.958, 3.794, 7.775], [6.14, 8.478, 10.136], [5.118, 6.359, 5.475], [9.864, 5.05, 6.224], [2.907, 9.689, 9.698], [0.844, 2.864, 10.001], [3.363, 4.783, 10.966], [7.067, 8.596, 12.636], [9.252, 0.925, 7.926], [0.346, 1.408, 5.793], [6.047, 2.876, 12.417], [6.62, 9.999, 7.788], [1.799, 3.466, 8.737], [5.679, 4.941, 7.563], [5.818, 0.955, 5.616], [1.262, 8.141, 14.096], [1.825, 1.175, 6.47], [6.532, 7.251, 13.589], [1.164, 7.209, 6.681], [4.845, 2.131, 6.166], [5.746, 4.946, 5.931], [6.411, 3.307, 9.788], [5.492, 4.253, 15.149], [1.703, 10.051, 6.476], [0.989, 1.375, 10.652], [4.958, 4.952, 11.1], [8.617, 5.103, 12.679], [7.609, 4.783, 11.451], [5.318, 7.782, 7.804], [0.31, 5.913, 7.255], [3.46, 8.271, 6.13], [2.776, 4.347, 12.43], [8.858, 8.914, 8.955], [5.643, 9.071, 8.738], [2.821, 8.736, 10.996], [2.117, 8.838, 8.555], [7.311, 4.863, 5.466], [4.976, 3.59, 5.414], [1.847, 2.175, 7.759], [2.095, 8.552, 6.956], [9.579, 7.568, 9.576], [1.545, 9.667, 13.57], [7.893, 10.308, 10.604], [9.296, 1.217, 6.296], [9.953, 6.042, 16.819], [3.116, 3.851, 9.609], [4.357, 10.012, 9.055], [9.771, 6.56, 8.281], [10.123, 5.382, 12.222], [6.4, 3.652, 8.247], [5.002, 7.804, 6.204], [8.697, 2.614, 5.72], [0.478, 7.706, 10.36], [8.28, 0.032, 5.747], [10.276, 0.421, 10.216], [8.474, 7.474, 10.795], [2.611, 6.17, 10.58], [8.998, 10.495, 9.324], [7.45, 8.752, 11.03], [1.61, 7.229, 12.787], [6.719, 10.214, 6.151], [3.318, 1.574, 5.893], [5.481, 2.404, 7.676], [1.023, 1.55, 12.318], [0.68, 0.54, 13.67], [8.514, 4.124, 6.278], [2.324, 0.634, 10.132], [6.064, 8.851, 5.527], [6.234, 3.946, 11.26], [7.8, 6.242, 13.528], [1.253, 4.799, 7.988], [1.849, 7.439, 11.191], [6.305, 2.524, 20.762], [9.013, 9.537, 18.432], [7.77, 2.521, 22.155], [6.904, 0.702, 15.038], [10.109, 4.296, 18.867], [1.052, 6.024, 20.765], [1.052, 9.528, 20.762], [1.055, 2.527, 20.772], [9.028, 9.537, 20.564], [3.816, 7.778, 22.521], [4.895, 2.291, 16.938], [9.976, 2.601, 16.828], [1.947, 2.904, 17.584], [6.622, 4.27, 22.584], [3.779, 9.538, 20.566], [0.846, 1.077, 17.052], [4.987, 7.765, 18.908], [3.814, 4.276, 22.532], [5.192, 7.772, 21.055], [7.774, 6.021, 22.154], [0.083, 9.627, 17.011], [1.377, 7.777, 22.574], [9.03, 2.525, 20.573], [5.186, 0.774, 21.054], [6.006, 4.311, 17.092], [5.138, 9.563, 16.955], [9.608, 0.327, 13.633], [10.436, 0.777, 21.057], [4.959, 0.763, 18.991], [6.362, 7.806, 17.083], [3.83, 9.537, 18.462], [6.627, 7.772, 22.58], [3.578, 6.261, 18.419], [6.375, 0.782, 16.949], [7.775, 9.526, 22.151], [3.658, 2.331, 18.435], [7.726, 0.8, 18.48], [2.568, 0.528, 17.988], [2.524, 6.024, 22.151], [6.302, 9.523, 20.765], [2.523, 2.525, 22.159], [9.062, 4.276, 22.528], [1.87, 5.751, 17.616], [1.37, 0.774, 22.583], [10.237, 0.867, 18.885], [5.06, 6.719, 13.367], [2.495, 8.091, 18.089], [7.341, 2.763, 16.738], [9.061, 0.774, 22.529], [10.233, 7.757, 18.839], [7.502, 4.268, 18.776], [8.693, 5.987, 18.464], [6.619, 0.774, 22.58], [7.791, 9.426, 16.789], [3.812, 0.777, 22.528], [1.374, 4.278, 22.586], [10.439, 7.777, 21.052], [8.69, 2.639, 18.435], [0.8, 7.617, 16.908], [10.438, 4.274, 21.06], [6.659, 7.954, 15.049], [9.029, 6.027, 20.568], [9.066, 7.778, 22.521], [3.782, 6.022, 20.568], [2.523, 9.529, 22.149], [3.779, 2.529, 20.573], [5.186, 4.27, 21.059], [1.541, 4.524, 15.067], [6.303, 6.02, 20.769], [0.664, 4.332, 16.853], [7.705, 7.82, 18.652], [4.558, 4.307, 18.712], [4.662, 6.229, 16.756], [7.226, 5.956, 16.974], [8.838, 3.783, 13.667], [8.326, 9.466, 14.627], [2.203, 7.522, 15.294], [3.731, 5.539, 14.54], [1.143, 1.314, 15.023], [0.738, 3.842, 13.169], [10.321, 8.105, 14.86], [6.988, 2.78, 14.303]]}, "structure_after_r2SCAN": {"cell_angstrom": [10.5, 10.5, 28.0], "elements": "O O O O Si O Si O O O O O Si O O Si Si Si O Si Si O O O Si O Si O O Si O O O Si O O O O O Si Si O O Si O O O O O Si Si O O O O O O Si Si O Si O O O Si Si O O Si O O Si O Hf Hf O O O O O O O O O O O O Hf O O Hf Hf O O O Hf Hf O O Hf O Hf Hf O Hf Hf Hf Hf O O Hf O Hf O O O O O O O O O O Hf O O O O Hf Hf Hf Hf O O O O Hf O Hf O O Hf O O O O O Gd O Gd O Gd O Gd", "tags": "0100111100100001010001101111000100100000111011001000101111110001101011012121122222111221122212221112111211211122221211112111212221121222222121111111111111", "positions_angstrom": [[7.958, 3.794, 7.775], [6.151, 8.486, 10.126], [5.118, 6.359, 5.475], [9.864, 5.05, 6.224], [2.906, 9.718, 9.677], [0.824, 2.901, 9.977], [3.4, 4.899, 10.846], [7.094, 8.739, 12.574], [9.252, 0.925, 7.926], [0.346, 1.408, 5.793], [5.907, 3.095, 12.374], [6.62, 9.999, 7.788], [1.799, 3.466, 8.737], [5.679, 4.941, 7.563], [5.818, 0.955, 5.616], [1.274, 8.27, 13.977], [1.825, 1.175, 6.47], [6.544, 7.387, 13.482], [1.164, 7.209, 6.681], [4.845, 2.131, 6.166], [5.746, 4.946, 5.931], [6.422, 3.316, 9.785], [5.508, 4.499, 15.017], [1.703, 10.051, 6.476], [0.994, 1.402, 10.596], [4.988, 5.138, 10.882], [8.643, 5.278, 12.545], [7.589, 4.902, 11.379], [5.318, 7.782, 7.804], [0.31, 5.913, 7.255], [3.46, 8.271, 6.13], [2.861, 4.504, 12.334], [8.858, 8.914, 8.955], [5.643, 9.071, 8.738], [2.823, 8.788, 10.987], [2.117, 8.838, 8.555], [7.311, 4.863, 5.466], [4.976, 3.59, 5.414], [1.847, 2.175, 7.759], [2.095, 8.552, 6.956], [9.578, 7.569, 9.57], [1.521, 9.779, 13.406], [7.882, 10.371, 10.541], [9.296, 1.217, 6.296], [9.919, 6.259, 16.643], [3.126, 3.864, 9.581], [4.357, 10.012, 9.055], [9.771, 6.56, 8.281], [10.128, 5.529, 11.999], [6.4, 3.652, 8.247], [5.002, 7.804, 6.204], [8.697, 2.614, 5.72], [0.467, 7.791, 10.343], [8.28, 0.032, 5.747], [10.286, 0.432, 10.203], [8.47, 7.503, 10.79], [2.583, 6.243, 10.437], [9.011, 10.508, 9.301], [7.471, 8.812, 10.973], [1.644, 7.273, 12.731], [6.719, 10.214, 6.151], [3.318, 1.574, 5.893], [5.481, 2.404, 7.676], [1.076, 1.646, 12.232], [0.698, 0.671, 13.564], [8.514, 4.124, 6.278], [2.322, 0.675, 10.055], [6.064, 8.851, 5.527], [6.205, 4.092, 11.179], [7.835, 6.402, 13.425], [1.253, 4.799, 7.988], [1.849, 7.492, 11.124], [6.248, 2.768, 20.536], [8.958, 9.768, 18.234], [7.713, 2.765, 21.928], [6.874, 0.899, 14.902], [10.067, 4.521, 18.665], [0.995, 6.268, 20.539], [0.996, 9.772, 20.536], [0.998, 2.771, 20.546], [8.971, 9.781, 20.338], [3.76, 8.022, 22.295], [4.848, 2.517, 16.733], [9.936, 2.821, 16.627], [1.894, 3.124, 17.402], [6.566, 4.514, 22.358], [3.723, 9.782, 20.339], [0.807, 1.304, 16.898], [4.937, 8.008, 18.71], [3.758, 4.52, 22.305], [5.136, 8.016, 20.829], [7.718, 6.265, 21.927], [0.01, 9.856, 16.821], [1.321, 8.021, 22.348], [8.974, 2.769, 20.346], [5.13, 1.018, 20.828], [5.983, 4.552, 16.944], [5.084, 9.784, 16.77], [9.618, 0.527, 13.521], [10.38, 1.021, 20.83], [4.919, 0.995, 18.772], [6.302, 8.025, 16.942], [3.774, 9.771, 18.252], [6.571, 8.016, 22.354], [3.524, 6.501, 18.22], [6.32, 0.995, 16.797], [7.718, 9.77, 21.925], [3.616, 2.565, 18.215], [7.696, 1.025, 18.299], [2.535, 0.763, 17.793], [2.468, 6.268, 21.925], [6.245, 9.767, 20.539], [2.466, 2.769, 21.933], [9.005, 4.52, 22.302], [1.831, 5.966, 17.427], [1.314, 1.018, 22.357], [10.192, 1.107, 18.687], [5.09, 6.855, 13.177], [2.453, 8.314, 17.916], [7.286, 2.969, 16.608], [9.005, 1.018, 22.303], [10.194, 7.99, 18.64], [7.475, 4.5, 18.591], [8.654, 6.216, 18.265], [6.562, 1.018, 22.354], [7.699, 9.647, 16.65], [3.756, 1.021, 22.301], [1.317, 4.522, 22.36], [10.383, 8.021, 20.826], [8.652, 2.864, 18.235], [0.756, 7.829, 16.754], [10.382, 4.518, 20.834], [6.606, 8.098, 14.936], [8.972, 6.271, 20.342], [9.01, 8.022, 22.295], [3.725, 6.266, 20.342], [2.467, 9.773, 21.923], [3.723, 2.773, 20.347], [5.13, 4.514, 20.833], [1.48, 4.708, 14.898], [6.247, 6.264, 20.543], [0.62, 4.549, 16.673], [7.674, 8.041, 18.48], [4.518, 4.536, 18.519], [4.641, 6.454, 16.603], [7.189, 6.188, 16.818], [8.902, 3.974, 13.544], [8.297, 9.658, 14.494], [2.224, 7.732, 15.197], [3.704, 5.733, 14.379], [1.182, 1.448, 14.902], [0.765, 3.973, 12.977], [10.329, 8.243, 14.73], [7.014, 2.99, 14.185]]}, "run_times": ["melt and quench of 2 cells with the learned potential PET-MAD, 64 runs (154 atoms): 1,945 to 4,539 s each on 4 vCPUs (AMD EPYC, Intel Xeon).", "r²SCAN relaxation in VASP, 128 runs (154 atoms): 628 to 22,147 s each on 16 vCPUs (AMD EPYC, Intel Xeon).", "HSE06 single point in VASP, 4 runs (154 atoms): 990 to 1,889 s each on 16 vCPUs (AMD EPYC)."]}